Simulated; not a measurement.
{"formula": "Sr2MgNpO6", "space_group": "P2_1/c", "property": "altermagnetism and spin splitting", "method": {"name": "r²SCAN+U (U = 1 eV on Np)", "program": "dft", "known_error": "Its classing of a given order agreed with a second analysis for all 137 antiferromagnets in our tests, and r²SCAN overstated the largest splitting by 40% in the one metal that we set against photoemission (Yang et al., arXiv:2405.12575)."}, "notes": ["These values belong to the calculated collinear order, which may well not be the real one, and another order would have others.", "The remaining notes are on the crystal's structure and ground state.", "The moments on neptunium are the spins alone, without the orbital moment, which opposes the spin and is usually as large or larger. The real moments on neptunium, and their order, may be quite different, or they may vanish.", "With spin–orbit coupling a gap in r²SCAN+U is usually too narrow, so it needn't be nearer the real one than the gap without.", "r²SCAN+U can choose the wrong magnetic order, or give one to a crystal that really has none."], "caution": "The crystal's structure or ground state is in some doubt; see the notes after the results.", "structure": {"cell": {"a": 5.771, "b": 5.79, "c": 9.976, "beta": 125.24}, "sites": [["Sr", "4e", 0.2426, 0.0305, 0.7489], ["Mg", "2a", 0, 0, 0], ["Np", "2d", 0.5, 0, 0.5], ["O", "4e", 0.1823, 0.2133, 0.4639], ["O", "4e", 0.2488, 0.7184, 0.4618], ["O", "4e", 0.3234, 0.016, 0.2524]], "relaxed_in": "r²SCAN+U (U = 1 eV on Np)", "starting_structure": "a calculated one from the Alexandria database"}, "values": {"is_altermagnet": true, "largest_spin_moment_within_a_sphere_μB": 1.04, "wave_type": "d", "mean_splitting_in_the_top_1_eV_of_filled_states_eV": 0.013, "mean_splitting_in_the_bottom_1_eV_of_empty_states_eV": 0.004, "largest_splitting_in_those_filled_states_eV": 0.066, "is_clearly_below_other_sorts_of_order": false, "best_other_order_less_best_altermagnet_meV_per_magnetic_atom": -0.1}, "ground_state": {"method": "r²SCAN+U", "program": "dft", "energy_above_hull_meV_per_atom": 0, "magnetic_order": "antiferromagnetic", "kind_of_order_is_decided_in_this_method": false}, "notes_on_the_results": {"notes": ["In the calculated order, spins are opposed in 4/5 of the Np–Np pairs at 5.77 Å and in none at 5.79 Å. The real crystal's pattern can be another.", "It is an altermagnet, of d-wave type. No translation or inversion takes one spin's atoms to the other's, but a twofold screw rotation does. So the two spins' bands are split, with a sign that changes across two surfaces through Γ. Of the orders that were searched, the best that isn't an altermagnet lies within 0.5 meV per Np of it, which is too close to rank. That compares the best order of each sort on the structure and k-points of the search's rougher runs, and so leaves out what each gains by relaxing. The two oppose about the same shares of the near pairs of spins, so a list of orders by those shares may show them as one. An order that alternates from cell to cell is no altermagnet. For each of the 7 distinct ways to double the cell, the one that is most like this order was also run, with no atom moved from this order's own relaxed structure. The lowest of those, which alternates across the (1 1 −1) planes, lies within 0.5 meV per Np of it, which is too close to rank. The energy that is given for the best other order counts the lowest of the doubled cells too.", "The splittings leave out spin–orbit coupling, and are between each band and the same band of the other spin at its k-point. A mean splitting is over a mesh of 251 k-points that is skewed to keep off the planes where symmetry allows no splitting. The largest splitting found in the top 1 eV of the filled states is 0.066 eV, between −0.45 and −0.39 eV from the valence top, at a point near k = (0.1, 0.1, 0.27). Bands are paired in order of energy, which understates a splitting where they cross. Here k is in the reciprocal axes of the conventional cell.", "The remaining notes are on the crystal's structure and ground state.", "The magnetic order is undecided, since the lowest states are too close to rank with confidence.", "The gap depends on the order: in r²SCAN+U and on the same k-points, another state, with a net moment of 1.0 μB per formula unit, has a gap that is 0.05 eV narrower."]}, "run_times": {"this_property": ["r²SCAN+U single point with band energies (20 atoms, 150 k-points, bands at 125 k-points, spin-polarised): 2.0 min on 16 vCPUs (Intel Xeon).", "r²SCAN+U single point, 8 runs (spin-polarised): from 27 s to 2.5 min (both of those: 40 atoms, 32 k-points) on 16 vCPUs, summing to 10 min.", "Together these used 3.3 vCPU-hours."]}}